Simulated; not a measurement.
{"formula": "Fr4NpO5", "space_group": "I4", "property": "band gap", "method": {"name": "HSE06, without phonons or spin–orbit coupling", "program": "dft", "known_error": "We have no test on such magnets, and in our tests on four magnetic dioxides of actinides HSE06 missed the measured gap by 0.3 eV on average."}, "notes": ["Whether the gap is direct is judged in the zone of the magnetic cell, which is twice as large as the crystal's primitive cell and folds its bands.", "Spin–orbit coupling, which is left out, splits a partly filled f shell, and may change this gap markedly.", "The remaining notes are on the crystal's structure and ground state.", "Nearly all the compounds of Fr from which the hull is built are copies of like elements' compounds, so a missing competing phase is likelier than usual.", "A partly filled 5f shell has several states in r²SCAN, and a calculation can end in one that is up to 0.1 eV per atom above the lowest, with another gap and another ranking of the magnetic orders.", "The ground state's moments on neptunium are the spins alone, without the orbital moments that spin–orbit coupling brings. The real moments on neptunium, and their order, may be quite different, or they may vanish.", "r²SCAN puts the filled 5f levels of neptunium too high and the empty ones too low, so the real gap may be much wider than r²SCAN's, as it was by 1.5 to 2 eV in our tests of three dioxides.", "r²SCAN+rVV10 can choose the wrong magnetic order, or give one to a crystal that really has none."], "caution": "The crystal's structure or ground state is in some doubt; see the notes after the results.", "values": {"band_gap_eV": 3.56, "gap_type": "indirect", "least_direct_gap_eV": 3.59, "band_gap_with_spin_orbit_eV": null}, "structure": {"cell": {"a": 9.178, "c": 5.875}, "sites": [["Fr", "8c", 0.095, 0.3012, 0], ["Np", "2a", 0, 0, 0.4804], ["O", "2a", 0, 0, 0.1255], ["O", "8c", 0.0759, 0.2035, 0.4978]], "relaxed_in": "r²SCAN+rVV10", "starting_structure": "a guess, made by putting other elements into another crystal's structure, with its cell estimated from like compounds, by learned potentials and a fit to DFT's volumes"}, "ground_state": {"method": "r²SCAN+rVV10", "program": "dft", "energy_above_hull_meV_per_atom": 0, "band_gap_eV": 1.61, "band_gap_with_spin_orbit_eV": 1.37, "magnetic_order": "antiferromagnetic", "kind_of_order_is_decided_in_this_method": false}, "notes_on_the_results": {"notes": ["HSE06 with spin–orbit coupling isn't set up here for magnets. The change that the coupling makes in r²SCAN+rVV10 would leave a gap of 3.32 eV, but what it does to this partly filled shell there needn't hold in HSE06.", "The remaining notes are on the crystal's structure and ground state.", "The magnetic order is undecided, since the lowest states are too close to rank with confidence.", "The gap depends on the order: in r²SCAN+rVV10 and on the same k-points, another state, with a net moment of 1.0 μB per formula unit, has a gap that is 0.14 eV narrower."]}, "run_times": {"this_property": ["HSE06 single point with band energies, 3 runs (20 atoms, 12 k-points, bands at 1 k-point, spin-polarised): 6.1 to 7.8 min each on 32 vCPUs (Intel Xeon), summing to 21 min.", "PBEsol+U single point, 2 runs (20 atoms, 6 k-points, spin-polarised): 35 to 41 s each on 4 vCPUs (Intel Xeon).", "PBEsol+U search for the lowest filling of the orbitals (20 atoms, 6 k-points, spin-polarised, light settings): 31 s on 4 vCPUs (Intel Xeon).", "Together these used 11 vCPU-hours."]}}